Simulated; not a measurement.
{"formula": "Nb0.5Ta0.5As", "space_group": "I4_1md", "property": "random alloy", "of": {"alloy": "Nb1-xTaxAs", "x": 0.5}, "method": {"name": "r²SCAN on a special quasirandom cell of 120 atoms, at 0 K and without the entropy of mixing", "program": "The DFT code, and icet 4.0 for the arrangement", "known_error": "We have no test on such alloys, and in our tests on six alloys of two metals, the mixing energy missed the measured or fitted one by 17 meV per atom on average, and by 48 in Cu–Au."}, "notes": ["Neither end member was found to have moments, and the cell was calculated without spin.", "The distances are means over each shared site's 6 nearest atoms.", "The formation energy is relative to bcc Ta, bcc Nb and black As (not its usual form)."], "values": {"mixing_energy_meV_per_atom": -1.5, "interaction_parameter_eV_per_shared_site": -0.012, "formation_energy_eV_per_atom": -0.716, "density_g_per_cm3": 10.07, "volume_Å3_per_atom": 17.46, "volume_above_vegards_law_percent": 0.0, "mean_nearest_neighbour_distances_Å": {"Nb–As": 2.62, "Ta–As": 2.62}}, "structure": {"cell": {"a": 3.451, "c": 11.731}, "sites": [[{"Nb": 0.5, "Ta": 0.5}, "4a", 0, 0, 0], ["As", "4a", 0, 0, 0.4176]], "relaxed_in": "r²SCAN", "starting_structure": "one between the relaxed NbAs and TaAs, both begun in the structure of NbAs, which is a measured one from the Crystallography Open Database"}, "ground_state": {"method": "r²SCAN", "program": "dft", "energy_above_hull_meV_per_atom": 0}, "notes_on_the_results": {"notes": ["The mixing energy takes the end members on the cell's own k-points, and would be −1.7 meV per atom with them on their usual meshes. In our tests on small cells of metals, the k-points left errors of up to 4 meV per atom in the mixing energy.", "The structure is the supercell's average, in NbAs's symmetry, and the atoms lie up to 0.02 Å from its sites. A learned potential took the relaxation's first steps, and DFT finished it.", "Another structure of this formula, one from OQMD in space group Imm2, is level with the crystal, and has nearly the same volume."]}, "run_times": {"this_property": ["r²SCAN single point, 11 runs (4 atoms): from 4 s (512 k-points, light settings) to 43 s (512 k-points, spin-polarised, light settings) on 4 vCPUs, summing to 2.3 min.", "r²SCAN single point (120 atoms, 60 k-points): 47 min on 32 vCPUs (AMD EPYC).", "r²SCAN single point, 2 runs (4 atoms, 1,800 k-points): 11 to 23 s each on 16 vCPUs.", "r²SCAN relaxation, 3 runs (4 atoms): from 11 s (243 k-points, 5 steps) to 32 s (243 k-points, 6 steps) on 4 vCPUs, summing to 59 s.", "r²SCAN relaxation, 3 runs: from 29 s (4 atoms, 3,087 k-points, 5 steps) to 22 min (120 atoms, 2×2×2 k-mesh, 4 steps) on 16 vCPUs, summing to 23 min.", "r²SCAN single point with band energies, 7 runs (4 atoms): from 3 s (30 k-points, bands at 5 k-points) to 17 s (800 k-points, bands at 283 k-points) on 4 vCPUs, summing to 59 s.", "r²SCAN single point with band energies, 5 runs: from 8 s (4 atoms, 800 k-points, bands at 849 k-points) to 1.8 h (120 atoms, 3×3×3 k-mesh, bands at 97 k-points) on 16 vCPUs, summing to 5.3 h.", "The learned potential PET-MAD, first guess at the structure, which DFT may not use (4 atoms): 14 s on 4 vCPUs (AMD EPYC).", "The learned potential PET-MAD, relaxations of the shaken end members, with the choice of their supercell (120 atoms): 73 s on 4 vCPUs (AMD EPYC).", "HSE06 single point with band energies, 3 runs (4 atoms, bands at 5 k-points): from 27 s to 55 s (both of those: 243 k-points) on 16 vCPUs, summing to 1.9 min.", "icet and the learned potential PET-MAD, search for a special quasirandom structure, and its relaxation to start DFT from (120 atoms): 48 s on 4 vCPUs (AMD EPYC).", "r²SCAN+SOC single point with band energies (4 atoms, 30 k-points, bands at 5 k-points): 13 s on 4 vCPUs (AMD EPYC).", "Together these used 117 vCPU-hours.", "Its runs, timed or not, include those on its pure end members."]}}